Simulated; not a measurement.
{"formula": "Re2O7", "space_group": "P2_12_12_1", "property": "relaxed structure and ground state", "method": {"name": "r²SCAN0", "program": "dft", "in_general": "The crystal is relaxed with density functional theory in a plane-wave PAW code, using r²SCAN0, a hybrid of r²SCAN with a quarter of exact exchange, with spin. DFT starts from a learned potential's guess (PET-MAD or PET-OMat) where that lies near the starting structure, and from the starting structure too where the guess goes far. A few collinear magnetic orders are tried wherever a moment survives, and the relaxation keeps the starting symmetry unless such an order lowers it. All this is at 0 K, for perfectly ordered crystals, without zero-point energy, spin–orbit coupling, a Hubbard U or long-range dispersion forces. Here r²SCAN relaxes each crystal first and searches its magnetic orders. r²SCAN0 then relaxes it again on a coarser k-mesh, and its energy is corrected to the usual mesh by the change that r²SCAN shows between the two. In HSE06, where we tested it, that leaves an error of about 2 meV per atom in an insulator, and up to 20 in a metal. Where both functionals give a crystal no moments and a gap of over 0.15 eV, and r²SCAN shows that the coarser mesh displaces its structure, that is corrected in the same way."}, "values": {"volume_Å3_per_atom": 14.61, "density_g_per_cm3": 6.12, "formation_energy_eV_per_atom": -1.499, "band_gap_eV": 5.41, "least_direct_gap_eV": 5.41, "magnetic_order": "none"}, "structure": {"cell": {"a": 5.441, "b": 12.556, "c": 15.394}, "sites": [["Re", "4a", 0.0609, 0.2338, 0.1384], ["Re", "4a", 0.0615, 0.4707, 0.8651], ["Re", "4a", 0.1751, 0.0237, 0.8592], ["Re", "4a", 0.186, 0.7836, 0.1377], ["O", "4a", 0.0013, 0.2595, 0.272], ["O", "4a", 0.0062, 0.4992, 0.7328], ["O", "4a", 0.0102, 0.213, 0.033], ["O", "4a", 0.0039, 0.4438, 0.9693], ["O", "4a", 0.0457, 0.7472, 0.0458], ["O", "4a", 0.0274, 0.9907, 0.9506], ["O", "4a", 0.0582, 0.2889, 0.6492], ["O", "4a", 0.0712, 0.0508, 0.3513], ["O", "4a", 0.2238, 0.0818, 0.6345], ["O", "4a", 0.2289, 0.8426, 0.36], ["O", "4a", 0.2397, 0.4279, 0.3708], ["O", "4a", 0.2481, 0.6352, 0.3354], ["O", "4a", 0.2491, 0.8732, 0.6653], ["O", "4a", 0.2581, 0.3362, 0.1379]], "relaxed_in": "r²SCAN0", "starting_structure": "a measured one from the Crystallography Open Database", "before_relaxation": {"space_group": "P2_12_12_1", "cell": {"a": 5.448, "b": 12.508, "c": 15.196}, "sites": [["Re", "4a", 0.0629, 0.2326, 0.1363], ["Re", "4a", 0.0656, 0.4749, 0.8697], ["Re", "4a", 0.1745, 0.0262, 0.8573], ["Re", "4a", 0.192, 0.7803, 0.1365], ["O", "4a", 0.011, 0.2522, 0.2725], ["O", "4a", 0.013, 0.5006, 0.7349], ["O", "4a", 0.017, 0.2157, 0.0273], ["O", "4a", 0.019, 0.4482, 0.9747], ["O", "4a", 0.033, 0.7372, 0.0437], ["O", "4a", 0.037, 0.9853, 0.9504], ["O", "4a", 0.042, 0.2904, 0.65], ["O", "4a", 0.079, 0.052, 0.3421], ["O", "4a", 0.217, 0.0837, 0.6313], ["O", "4a", 0.231, 0.8386, 0.3622], ["O", "4a", 0.234, 0.4191, 0.3822], ["O", "4a", 0.238, 0.6261, 0.3375], ["O", "4a", 0.245, 0.8753, 0.6628], ["O", "4a", 0.25, 0.3394, 0.1359]]}}, "measured": ["Measured at an unlisted temperature: a = 5.448 Å, b = 12.508 Å and c = 15.196 Å (Krebs et al., Inorganic Chemistry 8, 436, 1969; COD 4343785). The relaxed volume is 1.6% larger. In the measured cell, the relaxed fractional coordinates put every atom within 0.21 Å of its measured place. One Re atom's 4 nearest O in the measured crystal lie at a mean of 1.76 Å, and in the relaxed one the same atoms lie at a mean of 1.71 Å. Either the calculation or the measurement may be at fault, since published coordinates are often much less sure than the cell."], "notes_on_the_results": {"notes": ["Relaxed Re₂O₇: space group P2_12_12_1, 72 atoms in the primitive cell, 14.61 Å³ per atom, 6.12 g/cm³", "Neighbours: Re1 and Re2 have 6 O (3 at 1.67 to 1.75 and 3 at 2.09 to 2.14 Å) [ReO₆ octahedron, uneven bonds, angles 77 to 103°]. Re3 and Re4 have 4 O at 1.67 to 1.76 Å [ReO₄ tetrahedron]. O1, O2, O9, O10, O12 and O13 have 2 Re (1 at 1.75 to 1.76 and 1 at 2.09 to 2.14 Å) (148 to 154° apart). O3, O4, O5, O6, O7, O8, O11 and O14 have 1 Re at 1.67 Å. The shortest Re–Re distance is 3.70 Å.", "The strongest bonds, judged by their lengths, form layers, and the shortest contact between those is O–O at 2.99 Å.", "Formation energy: −1.499 eV per atom, from hcp Re (space group P6_3/mmc) and O₂ molecules.", "Magnetism: no moments.", "r²SCAN had relaxed the crystal to 14.70 Å³ per atom.", "Band gap (r²SCAN0): 5.41 eV, direct, at Γ. On this structure r²SCAN's gap is 3.37 eV, and direct."]}, "run_times": {"this_calculation": ["The learned potential PET-MAD, first guess at the structure, which DFT may not use (72 atoms): 17 s on 4 vCPUs (Intel Xeon).", "r²SCAN single point, 2 runs (72 atoms): 41 s (40 k-points) and 43 s (12 k-points, spin-polarised) on 16 vCPUs (AMD EPYC).", "r²SCAN single point (72 atoms, 4 k-points): 20 s on 4 vCPUs (AMD EPYC).", "r²SCAN relaxation, 2 runs (72 atoms): 45 s (40 k-points, 2 steps) and 75 s (12 k-points, 9 steps) on 16 vCPUs (AMD EPYC).", "r²SCAN0 relaxation (72 atoms, 4 k-points, 11 steps): 2.8 min on 32 vCPUs (AMD EPYC).", "r²SCAN single point with band energies, 2 runs (72 atoms, 12 k-points): 33 s (bands at 4 k-points) and 69 s (bands at 39 k-points) on 16 vCPUs (AMD EPYC).", "r²SCAN0 single point with band energies (72 atoms, 6 k-points, bands at 1 k-point): 87 s on 32 vCPUs (AMD EPYC).", "Together these used 3.7 vCPU-hours."]}}